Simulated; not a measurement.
{"formula": "SbSe2", "space_group": "C2/m", "property": "point defect", "of": {"defect": "Se vacancy", "site": ["Se", "4i", 0.4119, 0, 0.4441]}, "method": {"name": "HSE06 supercell at one k-point, with the atoms held where r²SCAN+rVV10 left them after a search in PBEsol, and corrected for its size", "program": "VASP 6.6.1, with our DFT code for the band gap and the permittivities, and pydefect 0.10.1 for the correction", "known_error": "Seven anion vacancies' levels were 0.5 eV from measured ones on average."}, "notes": ["The remaining notes are on the crystal's structure and ground state.", "Without spin–orbit coupling, a narrow gap in r²SCAN+rVV10 of a compound of Sb, Te, Hg or Tl can be too wide as well as too narrow."], "caution": "Some of these results are doubtful; see the notes after them.", "structure": {"cell": {"a": 16.319, "b": 4.06, "c": 12.188, "beta": 125.35}, "sites": [["Sb", "4i", 0.1191, 0, 0.4163], ["Sb", "4i", 0.1879, 0, 0.076], ["Se", "4i", 0.1635, 0, 0.8455], ["Se", "4i", 0.2913, 0, 0.6509], ["Se", "4i", 0.4119, 0, 0.4441], ["Se", "4i", 0.4672, 0, 0.0652]], "relaxed_in": "r²SCAN+rVV10", "starting_structure": "a calculated one from the Alexandria database"}, "values": {"host_band_gap_eV": 1.2}, "ground_state": {"method": "r²SCAN+rVV10", "program": "our DFT code", "energy_above_hull_meV_per_atom": 0, "magnetic_order": "none"}, "notes_on_the_results": {"notes": ["Charges from +2 to −2 were calculated, in a supercell of 48 atoms whose images lie 10.2 Å apart. There, at one mean-value k-point, away from Γ, VASP relaxed 16 defect structures with PBEsol, and then, with r²SCAN+rVV10, the best at each charge that the defect held. A relaxation stops, often at its first step in the second functional, once it is predicted to gain under 4 meV more in the first or 8 meV in the second, and that gain is counted. One that runs out of steps may have up to 50 meV left. The size correction (after Kumagai and Oba) uses a static permittivity of 11 to over 200 by axis. Of three sites it is on the one that is lowest at a charge of 0, by 0.77 and 0.83 eV in PBEsol. Its other charges were started only there, and on another site its levels may differ. Of the four sites that Se has, only three were calculated.", "VASP then ran HSE06 on two of the defect's structures and on the perfect cell, with the atoms held. Those are the states that were stable in r²SCAN or might become so, and the hybrid hasn't tested any other charge. The valence-band top is the perfect cell's highest level, moved by r²SCAN's step from its k-point to the true top, and the gap of 1.2 eV is HSE06's by our DFT code. These values leave out spin–orbit coupling, which narrows the ground state's gap by 0.04 eV.", "As the Fermi level rises through the gap, the defect's charge seems to go from 0 to −2. (0/−2) isn't settled: at a charge of −1, its hole might trap itself in so polar a crystal, and no distortion that would trap it was calculated. Whatever that state's energy, the charges 0 and −2 cross 0.91 eV above the valence-band top and 0.29 eV below the conduction-band bottom. The charge of 0 may not be stable at all, since the state at a charge of −1 may lie lower. No positive state was found to be stable in the gap.", "Counting from the valence-band top, the study from r²SCAN+rVV10's energies, in the same gap, has (0/−2) unsettled at 0.79 eV.", "At a charge of 0, its nearest Se (at first 2.37 Å away) moves about 0.25 Å inwards, and its 2 nearest Sb (at first 2.87 Å away) move by up to 0.1 Å outwards and 0.1 Å inwards. At a charge of −2, its nearest Se (at first 2.37 Å away) moves about 0.4 Å inwards, and its 2 nearest Sb (at first 2.87 Å away) move by 0.2 to 0.5 Å inwards, and two Sb have formed a bond of 3.06 Å.", "The remaining notes are on the crystal's structure and ground state.", "Learned potentials relaxed some other structures of this formula and put them higher, and DFT didn't calculate them, so one may still be lower."]}, "run_times": {"this_property": ["Our DFT code, r²SCAN single point, 2 runs (12 atoms): 10 s (36 k-points) and 20 s (120 k-points) on 4 vCPUs (AMD EPYC).", "Our DFT code, r²SCAN single point with band energies, 2 runs (12 atoms, 36 k-points): 7 s (bands at 50 k-points) and 14 s (bands at 52 k-points) on 16 vCPUs (AMD EPYC).", "Our DFT code, r²SCAN single point with band energies, 3 runs (12 atoms, 36 k-points): from 14 s to 25 s (both of those: bands at 15 k-points) on 4 vCPUs, summing to 60 s.", "Our DFT code, HSE06 single point with band energies (12 atoms, 54 k-points, bands at 7 k-points): 6.3 min on 16 vCPUs (AMD EPYC).", "Our DFT code, r²SCAN single point with band energies (12 atoms, 81 k-points, bands at 4 k-points): 15 s on 4 vCPUs (AMD EPYC).", "Our DFT code, r²SCAN DFPT Γ-point phonons, permittivity and Born charges with their ground state (12 atoms, 81 k-points, 375-point k-mesh for the density and further k-points of its own for the field's response): 13 s on one H100 GPU.", "Our DFT code, r²SCAN DFPT Γ-point phonons with their ground state (12 atoms, 300 k-points): 8 s on one H100 GPU.", "pydefect, finite-size charge corrections, 13 runs: 3 to 5 s each on 4 vCPUs, summing to 46 s.", "Its runs, timed or not, include those on the perfect crystal, and the semilocal search for the defect's structures."]}}